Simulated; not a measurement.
{"series": "Binding of L, with a charge of −1, to give La(III) with 3 × L, at a net charge of 0", "what_changes": "the ligand L", "about": "These values are gathered from the members' own records, and the series may have further members that aren't given here. A pair of members is compared in the methods that have both. The methods disagree on it if two put it in opposite orders, each by more than any stated margin, and it's otherwise too close to tell if one is within that margin. Signs are counted likewise. A percentage is null where the mean size is within the margin. Agreement between methods doesn't show that they're right.", "quantities": [{"quantity": "log₁₀ K of binding, with 12 outer waters", "methods_and_checks": ["Single points in def2-TZVPD and SMD water, with any CCSD(T) in a local approximation (DLPNO) and near its basis limit, on B3LYP-D4's structures and vibrations of the lowest forms that a learned potential proposed, at 25 °C. Any CCSD(T) has ωB97M-V's outer waters. All methods share their arrangements, which scatter by about 6 kJ/mol a solute, so small differences between members may be chance. Against 553 binding constants that were measured, or follow from measured constants, ωB97M-V's values with 12 outer waters were 2.5 powers of ten off on average (50% of their mean size), with a mean error of +1.8. The other methods' average misses were: PBE0-D3(BJ) 3.3, r²SCAN-D4 2.9, CCSD(T) 2.5 (on 131). Between like-charged cases that differ only in the ion or the ligand, the 2741 changes were off by 67% of their measured mean size, and 92% of the 1754 of a power of ten or more had the right sign. Within one oxidation state, the 2708 changes were off by 67% of their measured mean size, and 92% of the 1736 of a power of ten or more had the right sign. The check of ωB97M-V, whose marks were 2 powers of ten, 50% and 85%, was missed."], "members": [{"member": "fluoride, as F⁻", "note": "[LaF₂(H₂O)₆]⁺ + F⁻ ⇌ [LaF₃(H₂O)₅] + H₂O.", "ωB97M-V": 2.5, "PBE0-D3(BJ)": 1.6, "r²SCAN-D4": 2.4}, {"member": "peroxide, as HO₂⁻", "note": "[La(HO₂)₂(H₂O)₅]⁺ + HO₂⁻ ⇌ [La(HO₂)₃(H₂O)₃] + 2 H₂O.", "ωB97M-V": 1.7, "PBE0-D3(BJ)": 2.8, "r²SCAN-D4": 1.7}], "agreement": {"margin": 0.5, "all methods": {"on_each_member's_sign": {"agree": 2, "disagree": 0}, "on_each_pair's_order": {"agree": 0, "disagree": 1}}, "PBE0-D3(BJ) against ωB97M-V": {"on_each_member's_sign": {"agree": 2, "disagree": 0}, "on_each_pair's_order": {"agree": 0, "disagree": 1}, "mean_difference": 0.1, "mean_absolute_difference_as_percent_of_the_mean_size": 47.6, "mean_absolute_difference_in_changes_between_members_as_percent_of_their_mean_size": 250.0}, "r²SCAN-D4 against ωB97M-V": {"on_each_member's_sign": {"agree": 2, "disagree": 0}, "on_each_pair's_order": {"agree": 1, "disagree": 0}, "mean_difference": -0.05, "mean_absolute_difference_as_percent_of_the_mean_size": 2.4, "mean_absolute_difference_in_changes_between_members_as_percent_of_their_mean_size": 12.5}}}, {"quantity": "log₁₀ K of binding, with no outer waters", "methods_and_checks": ["Single points in def2-TZVPD and SMD water, with any CCSD(T) in a local approximation (DLPNO) and near its basis limit, on B3LYP-D4's structures and vibrations of the lowest forms that a learned potential proposed, at 25 °C. Each species' form was chosen by ωB97M-V, allowing for outer waters, and so needn't be its lowest without them, or in another method. Against 553 binding constants that were measured, or follow from measured constants, ωB97M-V's values with no outer waters were 9.3 powers of ten off on average (185% of their mean size), with a mean error of +9.3. The other methods' average misses were: PBE0-D3(BJ) 10.0, r²SCAN-D4 10.1, LC-ωPBE-D3(BJ) 10.4, CCSD(T) 9.1 (on 188). Between like-charged cases that differ only in the ion or the ligand, the 2741 changes were off by 121% of their measured mean size, and 93% of the 1754 of a power of ten or more had the right sign. Within one oxidation state, the 2708 changes were off by 120% of their measured mean size, and 93% of the 1736 of a power of ten or more had the right sign. The check of ωB97M-V, whose marks were 2 powers of ten, 50% and 85%, was missed."], "members": [{"member": "fluoride, as F⁻", "note": "[LaF₂(H₂O)₆]⁺ + F⁻ ⇌ [LaF₃(H₂O)₅] + H₂O.", "ωB97M-V": 9.3, "PBE0-D3(BJ)": 9.9, "r²SCAN-D4": 11.3, "LC-ωPBE-D3(BJ)": 8.6}, {"member": "peroxide, as HO₂⁻", "note": "[La(HO₂)₂(H₂O)₅]⁺ + HO₂⁻ ⇌ [La(HO₂)₃(H₂O)₃] + 2 H₂O.", "ωB97M-V": 8.6, "PBE0-D3(BJ)": 8.8, "r²SCAN-D4": 9.2, "LC-ωPBE-D3(BJ)": 8.6}], "agreement": {"margin": 0.5, "all methods": {"on_each_member's_sign": {"agree": 2, "disagree": 0}, "on_each_pair's_order": {"agree": 0, "disagree": 0, "too_close_to_tell": 1}}, "PBE0-D3(BJ) against ωB97M-V": {"on_each_member's_sign": {"agree": 2, "disagree": 0}, "on_each_pair's_order": {"agree": 1, "disagree": 0}, "mean_difference": 0.4, "mean_absolute_difference_as_percent_of_the_mean_size": 4.5, "mean_absolute_difference_in_changes_between_members_as_percent_of_their_mean_size": 57.1}, "r²SCAN-D4 against ωB97M-V": {"on_each_member's_sign": {"agree": 2, "disagree": 0}, "on_each_pair's_order": {"agree": 1, "disagree": 0}, "mean_difference": 1.3, "mean_absolute_difference_as_percent_of_the_mean_size": 14.5, "mean_absolute_difference_in_changes_between_members_as_percent_of_their_mean_size": 200.0}, "LC-ωPBE-D3(BJ) against ωB97M-V": {"on_each_member's_sign": {"agree": 2, "disagree": 0}, "on_each_pair's_order": {"agree": 0, "disagree": 0, "too_close_to_tell": 1}, "mean_difference": -0.35, "mean_absolute_difference_as_percent_of_the_mean_size": 3.9, "mean_absolute_difference_in_changes_between_members_as_percent_of_their_mean_size": 100.0}}}, {"quantity": "the product's shortest bond from the centre to that ligand, in Å", "methods_and_checks": ["B3LYP-D4 in C-PCM water, with no outer waters. Each species' form was chosen by ωB97M-V, allowing for outer waters, and so needn't be its lowest without them, or in another method."], "members": [{"member": "fluoride, as F⁻", "note": "In [LaF₃(H₂O)₅].", "B3LYP-D4": 2.308}, {"member": "peroxide, as HO₂⁻", "note": "In [La(HO₂)₃(H₂O)₃].", "B3LYP-D4": 2.451}]}]}